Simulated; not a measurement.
{"formula": "La(CN2)F", "space_group": "Cmcm", "property": "point defect", "of": {"defect": "La vacancy"}, "method": {"name": "HSE06 supercell at one k-point, with the atoms held where r²SCAN left them after a search in PBEsol, and corrected for its size", "program": "VASP 6.6.1, with our DFT code for the band gap and the permittivities, and pydefect 0.10.1 for the correction", "known_error": "This sort of defect wasn't checked systematically, but donors' levels deeper than 0.1 eV were 0.3 eV from measured ones on average, and anion vacancies' 0.5 eV; it binds localised holes less deeply than our study in r²SCAN, by up to 2 eV in the widest gaps."}, "notes": ["Charges from +3 to −3 were calculated, in a supercell of 80 atoms whose images lie 11.0 Å apart. There, at one mean-value k-point, away from Γ, VASP relaxed 43 defect structures with PBEsol, and then, with r²SCAN, the best at each charge that the defect held. A relaxation stops, often at its first step in the second functional, once it is predicted to gain under 4 meV more in the first or 8 meV in the second, and that gain is counted. One that runs out of steps may have up to 50 meV left. The size correction (after Kumagai and Oba) uses a static permittivity of 11.8 to 19.0 by axis.", "VASP then ran HSE06 on six of the defect's structures and on the perfect cell, with the atoms held. Those are the states that were stable in r²SCAN or might become so, and the hybrid hasn't tested any other charge. The valence-band top is the perfect cell's highest level, moved by r²SCAN's step from its k-point to the true top, and the gap of 4.0 eV is HSE06's by our DFT code.", "The remaining notes are on the crystal's structure and ground state.", "The gap in r²SCAN is typically 20 to 30% too narrow, by our tests."], "caution": "Some of these results are doubtful; see the notes after them.", "values": {"host_band_gap_eV": 3.95, "stable_charges": [1, -1, -3], "transition_levels": [{"charges": "+1/-1", "above_valence_band_eV": 0.68, "below_conduction_band_eV": 3.27}, {"charges": "-1/-3", "above_valence_band_eV": 1.07, "below_conduction_band_eV": 2.89}]}, "structure": {"cell": {"a": 3.877, "b": 8.736, "c": 7.84}, "sites": [["La", "4c", 0, 0.2774, 0.25], ["C", "4a", 0, 0, 0], ["N", "8f", 0, 0.1316, 0.5525], ["F", "4c", 0, 0.5822, 0.25]], "relaxed_in": "r²SCAN", "starting_structure": "a calculated one from the Materials Project"}, "ground_state": {"method": "r²SCAN", "program": "our DFT code", "energy_above_hull_meV_per_atom": 0, "magnetic_order": "none"}, "notes_on_the_results": {"notes": ["As the Fermi level rises through the gap, the defect's charge goes from +1 to −1, then −3. (+1/−1) lies 0.68 eV above the valence-band top and 3.27 eV below the conduction-band bottom. It takes more than one electron at once (negative U), and there the charge 0 lies 0.29 eV higher. (−1/−3) lies 1.07 eV above the valence-band top and 2.89 eV below the conduction-band bottom. It takes more than one electron at once (negative U), and there the charge −2 lies 0.26 eV higher.", "Counting from the valence-band top, the study from r²SCAN's energies, in the same gap, has (+1/−1) at 0.56 eV; (−1/−2) unsettled at 0.66 eV; (−2/−3) at 1.23 eV. That study's energy at a charge of −2 isn't plain r²SCAN's, whose self-interaction tends to spread a carrier. The trapped hole's energy is taken from its orbital, as calculated in the same structure without that carrier.", "At a charge of −3, its 3 nearest F (at first 2.58 to 2.66 Å away) move about 0.35 Å outwards, its 6 nearest N (at first 2.60 to 2.69 Å away) move about 0.2 Å outwards, and its 2 nearest C (at first 3.12 Å away) move by under 0.05 Å on average. At a charge of −1, its 3 nearest F (at first 2.58 to 2.66 Å away) move about 0.35 Å outwards, its 6 nearest N (at first 2.60 to 2.69 Å away) move by up to 0.2 Å outwards and 0.5 Å inwards, and its 2 nearest C (at first 3.12 Å away) move by up to 0.6 Å inwards, and two N have formed a bond of 1.43 Å. At a charge of +1, its 3 nearest F (at first 2.58 to 2.66 Å away) move by 0.2 to 0.4 Å outwards, its 6 nearest N (at first 2.60 to 2.69 Å away) move by up to 0.2 Å outwards and 0.5 Å inwards, and its 2 nearest C (at first 3.12 Å away) move about 0.55 Å inwards, and 4 atoms have between them formed 2 N–N bonds of 1.43 Å.", "At a charge of 0, HSE06 leaves a force of 1.5 eV/Å, net of any in the perfect cell, on an atom of a localised state that misses being stable by 0.29 eV, so that state might gain up to some tenths of an eV by relaxing. With self-interaction taken out, the study in r²SCAN traps a hole 1.23 eV from the valence-band top, at a charge of −2. Methods can differ by half an eV or more on such a carrier, even on one structure.", "At a charge of +1, 0 and −1 at least one starting structure didn't settle, or rearranged the whole cell, and is left out. At a charge of −1 or above, the vacancy's holes can bond the anions around it in many ways. So further starting structures brought those anions together, or moved one towards the empty site. The most promising new structures, if any, were also relaxed in r²SCAN, and count where it finds them clearly lower. A still lower one isn't ruled out. Much of the conduction-band bottom lies on La, whose 4f levels r²SCAN misplaces, so the defect's levels are less sure than usual.", "HSE06 often makes so wide a gap too narrow, by a few tenths of an eV or, in the widest, by over 2 eV, so levels may lie further from one edge or both than is given, and one just inside the true gap may be missed."]}, "run_times": {"this_property": ["Our DFT code, r²SCAN single point (10 atoms, 80 k-points): 5 s on 4 vCPUs (AMD EPYC).", "Our DFT code, HSE06 single point with band energies (10 atoms, 75 k-points, bands at 1 k-point): 33 s on 16 vCPUs (AMD EPYC).", "Our DFT code, r²SCAN single point with band energies (10 atoms, 144 k-points, bands at 4 k-points): 6 s on 4 vCPUs (AMD EPYC).", "Our DFT code, r²SCAN DFPT Γ-point phonons, permittivity and Born charges with their ground state (10 atoms, 80 k-points, further k-points of its own for the field's response): 18 s on 16 vCPUs (AMD EPYC).", "pydefect, finite-size charge corrections, 64 runs: 2 to 7 s each on 4 vCPUs, summing to 2.7 min.", "Its runs, timed or not, include those on the perfect crystal, and the semilocal search for the defect's structures."]}}